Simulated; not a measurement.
{"formula": "CsTiO(AsO4)", "space_group": "Pna2_1", "property": "electric field gradients and quadrupole couplings", "method": {"name": "r²SCAN", "program": "dft", "known_error": "In our tests on 74 crystals, 83 quadrupole couplings of various elements lay typically 10% from the measured ones, and within 25% four times in five, though small ones can be far off."}, "notes": ["The gradients are for atoms at rest. Vzz is the tensor's principal value of largest size. A coupling is the size of eQVzz/h, for the isotope's tabulated quadrupole moment Q (Stone, IAEA, INDC(NDS)-0833, 2021). A site's number counts its element's sites in the structure's order.", "The remaining notes are on the crystal's structure and ground state.", "In a wide-gap oxide of Ti, V, Nb, Ta, Mo or W, the gap in r²SCAN is typically 0 to 15% below the measured edge of absorption, by our tests."], "caution": "Some of these results are doubtful; see the notes after them.", "values": {"sites": {"Cs1": {"Vzz_1e21_V_per_m2": -13.7, "asymmetry": 0.62, "isotope": "133Cs", "quadrupole_coupling_size_MHz": 1.13, "highest_NQR_line_MHz": 0.233}, "Cs2": {"Vzz_1e21_V_per_m2": -14.8, "asymmetry": 0.53, "isotope": "133Cs", "quadrupole_coupling_size_MHz": 1.23, "highest_NQR_line_MHz": 0.256}, "Ti1": {"Vzz_1e21_V_per_m2": 9.39, "asymmetry": 0.44, "isotope": "49Ti", "quadrupole_coupling_size_MHz": 56.1, "highest_NQR_line_MHz": 11.8}, "Ti2": {"Vzz_1e21_V_per_m2": 6.12, "asymmetry": 0.96, "isotope": "49Ti", "quadrupole_coupling_size_MHz": 36.6, "highest_NQR_line_MHz": 7.06}, "As1": {"Vzz_1e21_V_per_m2": 3.58, "asymmetry": 0.99, "isotope": "75As", "quadrupole_coupling_size_MHz": 26.9, "highest_NQR_line_MHz": 15.5}, "As2": {"Vzz_1e21_V_per_m2": -4.88, "asymmetry": 0.31, "Vzz_axis": "at 32° to its shortest bond (to O)", "isotope": "75As", "quadrupole_coupling_size_MHz": 36.7, "highest_NQR_line_MHz": 18.6}, "O1": {"Vzz_1e21_V_per_m2": 13.1, "asymmetry": 0.08, "isotope": "17O", "quadrupole_coupling_size_MHz": 8.14, "highest_NQR_line_MHz": 2.44}, "O2": {"Vzz_1e21_V_per_m2": 12.5, "asymmetry": 0.04, "isotope": "17O", "quadrupole_coupling_size_MHz": 7.71, "highest_NQR_line_MHz": 2.31}, "O3": {"Vzz_1e21_V_per_m2": 13.1, "asymmetry": 0.18, "isotope": "17O", "quadrupole_coupling_size_MHz": 8.13, "highest_NQR_line_MHz": 2.42}, "O4": {"Vzz_1e21_V_per_m2": 13.0, "asymmetry": 0.21, "isotope": "17O", "quadrupole_coupling_size_MHz": 8.02, "highest_NQR_line_MHz": 2.38}, "O5": {"Vzz_1e21_V_per_m2": 13.9, "asymmetry": 0.22, "isotope": "17O", "quadrupole_coupling_size_MHz": 8.58, "highest_NQR_line_MHz": 2.55}, "O6": {"Vzz_1e21_V_per_m2": 13.8, "asymmetry": 0.17, "isotope": "17O", "quadrupole_coupling_size_MHz": 8.57, "highest_NQR_line_MHz": 2.56}, "O7": {"Vzz_1e21_V_per_m2": -0.79, "asymmetry": 0.56, "isotope": "17O", "quadrupole_coupling_size_MHz": 0.49, "highest_NQR_line_MHz": 0.139}, "O8": {"Vzz_1e21_V_per_m2": -0.55, "asymmetry": 0.82, "isotope": "17O", "quadrupole_coupling_size_MHz": 0.339, "highest_NQR_line_MHz": 0.092}, "O9": {"Vzz_1e21_V_per_m2": 12.3, "asymmetry": 0.14, "isotope": "17O", "quadrupole_coupling_size_MHz": 7.59, "highest_NQR_line_MHz": 2.27}, "O10": {"Vzz_1e21_V_per_m2": 12.2, "asymmetry": 0.14, "isotope": "17O", "quadrupole_coupling_size_MHz": 7.57, "highest_NQR_line_MHz": 2.26}}}, "structure": {"cell": {"a": 13.499, "b": 6.885, "c": 10.691}, "sites": [["Cs", "4a", 0.1111, 0.1961, 0], ["Cs", "4a", 0.1139, 0.7862, 0.2426], ["Ti", "4a", 0.1294, 0.502, 0.5869], ["Ti", "4a", 0.2517, 0.2613, 0.3372], ["As", "4a", -0.0002, 0.6709, 0.8327], ["As", "4a", 0.1774, 0.0042, 0.5804], ["O", "4a", 0.0156, 0.4809, 0.4528], ["O", "4a", 0.015, 0.5402, 0.7001], ["O", "4a", 0.1038, 0.1947, 0.3088], ["O", "4a", 0.1012, 0.8125, 0.8563], ["O", "4a", 0.1102, 0.2034, 0.6169], ["O", "4a", 0.1122, 0.804, 0.5416], ["O", "4a", 0.2165, 0.4403, 0.4541], ["O", "4a", 0.217, 0.5648, 0.7024], ["O", "4a", 0.2465, 0.4546, 0.2023], ["O", "4a", 0.2449, 0.5492, 0.9583]], "relaxed_in": "r²SCAN", "starting_structure": "a measured one from the Crystallography Open Database"}, "ground_state": {"method": "r²SCAN", "program": "dft", "energy_above_hull_meV_per_atom": 0, "magnetic_order": "none"}, "notes_on_the_results": {"notes": ["By Löwdin's projections, As1's p orbital along the axis of Vzz holds 0.66 electrons, and the two across it 0.67 each on average; As2's p orbital along the axis of Vzz holds 0.67 electrons, and the two across it 0.66 each on average. These counts move charge from anions to cations, so they compare only between sites with like neighbours, and to about 0.03 electron. In our tests an imbalance of under 0.2 electron followed the gradient poorly.", "Where the asymmetry is near 1, Vzz's sign and axis say little."]}, "run_times": {"this_property": ["r²SCAN single point with electric field gradients (64 atoms, 54 k-points): 81 s on 16 vCPUs (AMD EPYC).", "r²SCAN single point (64 atoms, 54 k-points): 89 s on 16 vCPUs (AMD EPYC).", "Together these used 45 vCPU-minutes."]}}